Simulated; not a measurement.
{"formula": "Sc4RuInGa2", "space_group": "R-3m", "property": "Mössbauer parameters", "of": {"nucleus": "99Ru"}, "method": {"name": "r²SCAN", "program": "dft", "known_error": "In our tests its isomer shifts missed 11 measured ones by 0.06 mm/s on average, of a range of 1.9."}, "notes": ["The parameters are for atoms at rest. Velocities are for the γ ray of 89.4 keV. The coupling is eQVzz, for the excited level's tabulated quadrupole moment Q of +231 mb (Stone, IAEA, INDC(NDS)-0833, 2021).", "The isomer shift is against Ru metal, from the density at the nucleus by a straight line that is fitted to the measured shifts of 11 sites. Four of those are complex ions, which we calculated in salts of our own choice. We haven't compared this nucleus's calculated couplings with measured ones.", "Spin–orbit coupling is left out, which can move the gradients at and beside In. In our tests it moved some heavy elements' by next to nothing, and Bi's in Bi₂Se₃ by over half."], "values": {"sites": {"Ru": {"isomer_shift_mm_per_s": -0.02, "quadrupole_coupling_mm_per_s": 0.45, "Vzz_1e21_V_per_m2": 5.85, "asymmetry": 0, "Vzz_axis": "along c (towards a neighbouring Sc)"}}}, "structure": {"cell": {"a": 4.752, "c": 23.169}, "sites": [["Sc", "6c", 0, 0, 0.1174], ["Sc", "6c", 0, 0, 0.3702], ["Ru", "3a", 0, 0, 0], ["In", "3b", 0, 0, 0.5], ["Ga", "6c", 0, 0, 0.2499]], "relaxed_in": "r²SCAN", "starting_structure": "a calculated one from the Alexandria database"}, "ground_state": {"method": "r²SCAN", "program": "dft", "energy_above_hull_meV_per_atom": 57, "magnetic_order": "none"}, "notes_on_the_results": {"notes": ["By Löwdin's projections, Ru's d orbitals hold 7.48 electrons, and dxy + dx²−y² − (dxz + dyz)/2 − dz² is +0.05, with z along the axis of Vzz. These counts move charge from anions to cations, so they compare only between sites with like neighbours, and to about 0.03 electron. A positive imbalance makes Vzz more positive, but uneven p orbitals, which aren't counted, often outweigh it."]}, "run_times": {"this_property": ["r²SCAN single point with electric field gradients, 2 runs (8 atoms): 5 s (1,323 k-points) and 17 s (2,916 k-points) on 16 vCPUs (AMD EPYC).", "r²SCAN single point (8 atoms, 784 k-points): 22 s on 4 vCPUs (AMD EPYC).", "Together these used 7.3 vCPU-minutes."]}}